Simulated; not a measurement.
{"formula": "TeS2", "space_group": "P-3m1", "property": "one free layer's structure and bands, and the energy to peel it off the crystal", "method": {"name": "r²SCAN+rVV10, with HSE06 for the gap that is marked so", "program": "dft", "known_error": "In our tests its exfoliation energies lay within the wide scatter of measurements for three crystals and 35% under the one measurement for a fourth, the gaps of 11 monolayers were on average a fifth narrower than tunnelling spectra give on a substrate (which itself narrows them), and the ionisation energies of three dichalcogenides were within 0.15 eV of the usual values on a substrate, so that with the narrow gaps their affinities came out 0.4 to 0.6 eV too large, while wide-gap BN's ionisation energy was 1.5 eV too small. Those tests were all without HSE06."}, "notes": ["The layer's other figures leave out spin–orbit coupling.", "The shortest contact between the crystal's layers is S–S.", "The layer was relaxed with about 14 Å of vacuum between its images, keeping its symmetry, and wasn't tested for distortions or unstable vibrations. Its cell is converged to about 0.3% by its stress, with any steps made between relaxations in fixed cells.", "The space group and the ground state are the bulk crystal's, as are the sizes of the errors in the later notes, though their warnings about the method hold for the layer too."], "caution": "Some of these results are doubtful; see the notes after them.", "values": {"exfoliation_energy_meV_per_Å2": 18.2, "exfoliation_energy_meV_per_atom": 76, "layer_band_gap_eV": 0.75, "layer_gap_is_direct": false, "layer_least_direct_gap_eV": 1.47, "layer_valence_top_at": "a point 0.3 of the way from Γ to K", "layer_conduction_bottom_at": "Γ", "layer_band_gap_hse06_eV": 1.06, "layer_band_gap_with_spin_orbit_eV": 0.67, "layer_ionisation_energy_eV": 6.21, "layer_electron_affinity_eV": 5.46, "layer_magnetic_order": "none", "layer_thickness_between_outermost_nuclei_Å": 3.09, "layer_strain_when_freed_percent": -0.2, "layer_spacing_in_the_crystal_Å": 5.9, "shortest_contact_between_layers_Å": 3.56}, "structure": {"free_layer": {"layer_group_in_its_standard_setting": "p-3m1", "cell": {"a": 3.788, "b": 3.788, "gamma": 120.0}, "columns": ["element", "x", "y", "height_Å"], "atoms": [["Te", 0.0, 0.0, 0.0], ["S", 0.3333, 0.6667, -1.546], ["S", 0.6667, 0.3333, 1.546]], "relaxed_in": "r²SCAN+rVV10"}, "bulk_crystal": {"cell": {"a": 3.795, "c": 5.901}, "sites": [["Te", "1a", 0, 0, 0], ["S", "2d", "1/3", "2/3", 0.2624]], "relaxed_in": "r²SCAN+rVV10", "starting_structure": "a calculated one from the Open Quantum Materials Database"}}, "ground_state": {"method": "r²SCAN+rVV10", "program": "dft", "energy_above_hull_meV_per_atom": 85, "magnetic_order": "none"}, "notes_on_the_results": {"notes": ["Where the edges lie is less sure than the gap, since other valleys may come close.", "In HSE06, by the DFT code, at the same positions and without spin–orbit coupling, the layer's gap is 1.06 eV, indirect by 0.77 eV. The crystal's gap in HSE06 is 0.68 eV.", "In the DFT code's r²SCAN+rVV10, the layer's gap is 0.67 eV with spin–orbit coupling and 0.75 eV without.", "The remaining notes are on the crystal's structure and ground state.", "Another structure of this formula, one built by analogy with a form of TeSe₂, in space group C2, whose strongest bonds, judged by their lengths, form chains, lies 33 meV per atom below the crystal.", "In r²SCAN+rVV10, a gap as narrow as this crystal's is often half the real one, or less."]}, "run_times": {"this_property": ["r²SCAN+rVV10 single point, 8 runs (3 atoms): from 4 s (98 k-points, cell with vacuum) to 10 s (448 k-points) on 4 vCPUs (AMD EPYC), summing to 48 s.", "r²SCAN+rVV10 relaxation in a fixed cell, 3 runs (3 atoms, 64 k-points, cell with vacuum, 4 steps): 7 to 8 s each on 4 vCPUs (AMD EPYC), summing to 22 s.", "r²SCAN+rVV10 single point with band energies, 6 runs (3 atoms, 64 k-points, cell with vacuum): from 7 s to 8 s (both of those: bands at 74 k-points) on 4 vCPUs (AMD EPYC), summing to 45 s.", "HSE06 single point with band energies, 2 runs (3 atoms): 11 s (240 k-points, bands at 3 k-points) and 14 s (98 k-points, bands at 5 k-points, cell with vacuum) on 16 vCPUs (AMD EPYC).", "r²SCAN+rVV10+SOC single point with band energies (3 atoms, 98 k-points, bands at 13 k-points, cell with vacuum): 9 s on 4 vCPUs (AMD EPYC).", "Together these used 15 vCPU-minutes."]}}